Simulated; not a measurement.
{"formula": "CHN5O2", "space_group": "P2_1", "property": "band gap", "method": {"name": "HSE06, without phonons or spin–orbit coupling, but for the values that name the coupling", "program": "dft", "known_error": "In our tests on crystals of molecules or rare-gas atoms, HSE06's gap was 2 to 4.6 eV narrower than our G₀W₀'s and 3.8 narrower than one measured band gap, though 0.3 above one edge of absorption."}, "notes": ["Coordinates of k are in the reciprocal axes of the conventional cell."], "structure": {"cell": {"a": 5.216, "b": 9.343, "c": 8.181, "beta": 106.14}, "sites": [["C", "2a", 0.1825, 0, 0.3515], ["C", "2a", 0.2935, 0.8146, 0.9143], ["H", "2a", 0.1659, 0.518, 0.2117], ["H", "2a", 0.4867, 0.271, 0.4945], ["O", "2a", 0.0324, 0.2871, 0.6849], ["O", "2a", 0.2413, 0.4726, 0.8195], ["O", "2a", 0.3552, 0.1617, 0.0166], ["O", "2a", 0.3849, 0.6735, 0.1498], ["N", "2a", -0.0036, 0.9523, 0.8087], ["N", "2a", 0.0477, 0.4132, 0.7246], ["N", "2a", 0.0801, 0.8725, 0.9445], ["N", "2a", 0.1453, 0.9465, 0.7018], ["N", "2a", 0.1747, 0.141, 0.3605], ["N", "2a", 0.3391, 0.8575, 0.7689], ["N", "2a", 0.4188, 0.944, 0.434], ["N", "2a", 0.4181, 0.1677, 0.4538], ["N", "2a", 0.431, 0.5534, 0.5007], ["N", "2a", 0.4545, 0.709, 0.0242]], "relaxed_in": "r²SCAN+rVV10", "starting_structure": "a measured one from the Crystallography Open Database"}, "values": {"band_gap_eV": 4.86, "gap_type": "indirect", "valence_top_at": "zone-boundary point k = (0, 0, 0.5)", "conduction_bottom_at": "zone-boundary point k = (0.5, 0, 0)", "least_direct_gap_eV": 4.91, "least_direct_gap_at": "zone-boundary point k = (0.5, 0, 0)", "band_gap_with_spin_orbit_eV": 4.86}, "ground_state": {"method": "r²SCAN+rVV10", "program": "dft", "energy_above_hull_meV_per_atom": 677, "band_gap_eV": 3.48, "magnetic_order": "none"}, "notes_on_the_results": {"notes": ["Spin–orbit coupling doesn't change the gap in r²SCAN on this structure, and so is taken not to change HSE06's."]}, "run_times": {"this_property": ["HSE06 single point with band energies (36 atoms, 12 k-points, bands at 8 k-points): 25 s on 16 vCPUs (AMD EPYC).", "r²SCAN single point (36 atoms, 36 k-points): 21 s on 4 vCPUs (AMD EPYC).", "r²SCAN single point (36 atoms, 96 k-points): 16 s on 16 vCPUs (AMD EPYC).", "r²SCAN single point with band energies, 2 runs (36 atoms, 36 k-points): 15 s (bands at 38 k-points) and 20 s (bands at 69 k-points) on 16 vCPUs (AMD EPYC).", "r²SCAN+SOC single point with band energies (36 atoms, 36 k-points, with a search for the band edges over many further k-points): 1.7 min on 16 vCPUs (AMD EPYC).", "Together these used 49 vCPU-minutes.", "Of these, the runs added for a study of the band edges with spin–orbit coupling (methods run: r²SCAN, r²SCAN+SOC) used 42 vCPU-minutes.", "A calculation may also rest on runs that weren't added for it."]}}